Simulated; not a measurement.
{"formula": "Ba4CeTh3As8", "space_group": "R-3m", "property": "relaxed structure and formation energy", "method": {"name": "r²SCAN+rVV10", "program": "our DFT code", "known_error": "On compounds with a large volume per atom in our tests, it missed measured formation enthalpies by 0.06 eV per atom and volumes by 1.7% on average. Its competing phases and elements may have used any of our builds. Put on one zero, their energies agreed within 0.13 meV per atom in nine of ten, but about one magnetic run in fifty ended in another state."}, "notes": ["A learned potential took the relaxation's first steps, and DFT finished it. No distortion of lower symmetry was looked for, except any that an order of spins or orbitals brings, so the crystal may be unstable against one.", "The values with spin–orbit coupling rest on a further run, with no atom moved. All the others leave it out. In our tests on ThN and ThTe, the coupling raised the formation energy by 0.01 eV per atom in our DFT code, but by 0.06 and 0.03 in VASP.", "The hull is built from a list of measured and predicted phases of these elements, in the same method. Most of those were relaxed by a learned potential and then loosely by DFT, which in a few left the potential's cell as it was.", "In our tests the cohesive energies of Th to Cm missed by up to 1 eV per atom.", "A label such as Ba1 counts that element's sites, in the structure's order.", "The formation energy is relative to bcc Ba, fcc Ce, fcc Th and grey As.", "Our list of phases has no other structure of this formula, so none was compared.", "r²SCAN leaves the 4f electron of trivalent Ce at the Fermi level, which can make an insulator a metal. A partly filled 4f shell has several states in r²SCAN, and a calculation can end in one that is up to 0.1 eV per atom above the lowest.", "Thorium has no stable isotope, so this crystal is radioactive.", "With spin–orbit coupling a gap in r²SCAN+rVV10 is usually too narrow, so it needn't be nearer the real one than the gap without."], "caution": "Some of these results are doubtful; see the notes after them.", "values": {"formation_energy_eV_per_atom": -1.561, "energy_above_hull_meV_per_atom": 7, "cohesive_energy_eV_per_atom": 5.11, "band_gap_eV": 0.62, "density_g_per_cm3": 6.56, "volume_Å3_per_atom": 31.42, "magnetic_order": "none", "formation_energy_with_spin_orbit_eV_per_atom": -1.565, "band_gap_with_spin_orbit_eV": 0.49, "dimensions_of_bonding": 3, "is_polar": false, "nearest_neighbours_Å": {"Ce–As": 2.98, "Th–As": 3.0, "Ba–As": 3.32}, "neighbours": {"Ba1": "6 As at 3.35 Å [BaAs₆ octahedron, angles 83 to 97°]", "Ba2": "6 As (2 at 3.32 and 4 at 3.33 Å) [BaAs₆ octahedron, angles 82 to 98°]", "Ce": "6 As at 2.98 Å [CeAs₆ octahedron, angles 86 to 94°]", "Th": "6 As (4 at 3.00 and 2 at 3.01 Å) [ThAs₆ octahedron, angles 85 to 95°]", "As1": "3 Th at 3.01 Å and 3 Ba at 3.32 Å", "As2": "1 Ce at 2.98 Å, 2 Th at 3.00 Å and 3 Ba (2 at 3.33 and 1 at 3.35 Å)"}, "lowest_mixture_of_other_formulas": [{"formula": "BaThAs2", "space_group": "R-3m", "share_of_atoms": 0.75, "formation_energy_eV_per_atom": -1.588, "structure_is_from": "OQMD"}, {"formula": "CeAs", "space_group": "Fm-3m", "share_of_atoms": 0.125, "formation_energy_eV_per_atom": -1.717, "structure_is_from": "the Materials Project"}, {"formula": "Ba5As4", "space_group": "Cmce", "share_of_atoms": 0.07, "formation_energy_eV_per_atom": -1.375, "structure_is_by_analogy": true}, {"formula": "Ba3As4", "space_group": "Fdd2", "share_of_atoms": 0.055, "formation_energy_eV_per_atom": -1.213, "structure_is_by_analogy": true}], "energy_above_that_mixture_meV_per_atom": 7}, "structure": {"cell": {"a": 8.803, "c": 22.475}, "sites": [["Ba", "3a", 0, 0, 0], ["Ba", "9e", 0.5, 0, 0], ["Ce", "3b", 0, 0, 0.5], ["Th", "9d", 0.5, 0, 0.5], ["As", "6c", 0, 0, 0.2381], ["As", "18h", 0.1652, 0.8348, 0.5704]], "relaxed_in": "r²SCAN+rVV10", "before_relaxation": {"source": "a calculated one from the Alexandria database", "space_group": "R-3m", "cell": {"a": 8.865, "c": 22.609}, "sites": [["Ba", "3a", 0, 0, 0], ["Ba", "9e", 0.5, 0, 0], ["Ce", "3b", 0, 0, 0.5], ["Th", "9d", 0.5, 0, 0.5], ["As", "6c", 0, 0, 0.2375], ["As", "18h", 0.1655, 0.8345, 0.5699]]}}, "notes_on_the_results": {"notes": ["Through its 6 As, Ba1 shares edges with 6 Ba and 6 Th, and corners with 6 Ce. Through its 6 As, Ba2 shares edges with 6 Ba, 2 Ce and 4 Th, and corners with 6 Th. Through its 6 As, Ce shares edges with 6 Ba and 6 Th, and corners with 6 Ba. Through its 6 As, Th shares edges with 6 Ba, 2 Ce and 4 Th, and corners with 6 Ba.", "No moments survive from a start with parallel spins.", "Whether the band gap is direct is left open, since the calculated cell is nearly 4 copies of a smaller one, whose bands it folds together.", "At its size, the gap in r²SCAN+rVV10 is typically 20 to 40% too narrow, by our tests, and can be under half the real one.", "Its Ce comes out tetravalent, with no moment, which is doubtful in a compound without N, O, F or Cl: in our tests Ce was trivalent in all 30 such compounds that had a gap and a measured structure, though most of their formulas ask for that. So the real crystal, if it exists, may have moments on Ce, and then a narrower gap or none, whatever the method's usual error."]}, "run_times": {"relaxation_and_ground_state": ["The learned potential PET-MAD, first guess at the structure, which DFT may not use (16 atoms): 8 s on 4 vCPUs (AMD EPYC).", "Our DFT code, r²SCAN+rVV10 single point, 2 runs (16 atoms): 25 s (3×3×3 k-mesh) and 30 s (25 k-points, spin-polarised) on 4 vCPUs (Intel Xeon).", "Our DFT code, r²SCAN+rVV10 single point, 2 runs (16 atoms): 9 s (108 k-points) and 26 s (128 k-points) on 16 vCPUs (Intel Xeon).", "Our DFT code, r²SCAN+rVV10 relaxation (16 atoms, 50 k-points, 5 steps): 11 s on 16 vCPUs (Intel Xeon).", "Our DFT code, r²SCAN+rVV10 single point with band energies (16 atoms, 4×4×4 k-mesh, bands at 32 k-points): 22 s on 16 vCPUs (Intel Xeon).", "Our DFT code, r²SCAN+rVV10 single point with band energies (16 atoms, 4×4×4 k-mesh, bands at 3 k-points): 36 s on 4 vCPUs (Intel Xeon).", "Our DFT code, r²SCAN+rVV10+SOC single point with band energies, 2 runs (16 atoms, 3×3×3 k-mesh): 22 s (bands at 8 k-points) and 23 s (with a search for the band edges over many further k-points) on 16 vCPUs (Intel Xeon).", "Together these used 37 vCPU-minutes."]}}